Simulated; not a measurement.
{"formula": "ZnGeF6", "space_group": "P-31c", "property": "refractive index and optical absorption", "method": {"name": "r²SCAN by independent particles, moved to HSE06's gap, without excitons, local fields, phonons or spin–orbit coupling", "program": "dft", "known_error": "In our tests on 54 crystals with direct gaps over 1.2 eV, it missed the refractive index measured below the gap by 3% on average, while Abbe numbers were about a quarter too high, and absorption near the edge was often only half the measured."}, "notes": ["The onsets rest on HSE06's gap, which is too narrow in such halides, and leave out excitons, which lower a real edge and so take back part of that error. In our tests on five, that gap lay from 1.5 eV under the measured edge of absorption to 0.3 above it.", "The remaining notes are on the crystal's structure and ground state.", "The gap of a halide in r²SCAN is typically 25 to 35% too narrow, by our tests."], "caution": "The crystal's structure or ground state is in some doubt; see the notes after the results.", "structure": {"cell": {"a": 4.846, "c": 9.027}, "sites": [["Zn", "2c", "1/3", "2/3", 0.25], ["Ge", "2b", 0, 0, 0], ["F", "12i", 0.0189, 0.3124, 0.1157]], "relaxed_in": "r²SCAN", "starting_structure": "a calculated one from the Alexandria database"}, "values": {"refractive_index_at_long_wavelengths": 1.47, "electronic_permittivity": 2.16, "refractive_index_at_589_nm": 1.48, "refractive_index_at_589_nm_by_polarisation": {"across c": 1.47, "along c": 1.48}, "birefringence_at_long_wavelengths": 0.004, "birefringence_at_589_nm": 0.005, "abbe_number": 97, "onset_of_direct_absorption_at_1_per_μm_eV": 7.84, "onset_above_band_gap_eV": 0.65, "onset_of_direct_absorption_at_10_per_μm_eV": 8.33, "direct_absorption_at_589_nm_per_μm": 0, "efficiency_of_an_ideal_solar_cell_0.5_μm_thick_by_direct_absorption_percent": 0.0}, "ground_state": {"method": "r²SCAN", "program": "dft", "energy_above_hull_meV_per_atom": 10, "magnetic_order": "none"}, "notes_on_the_results": {"notes": ["Every transition is moved up by 1.77 eV, which makes the least direct gap 7.28 eV, as in HSE06. The band gap in HSE06 is 7.18 eV, and without phonons nothing is absorbed between the two.", "The transition across r²SCAN's least direct gap, at Γ, is forbidden or nearly so: its Kane energy 2|p|²/m is under 0.01 eV. The first transition at that point whose mean Kane energy is 1 eV or more lies 0.74 eV higher.", "Direct absorption that is under 1 per μm, but can still matter in a thick piece, begins at the least direct gap of 7.28 eV.", "Some polarisation reaches 1 per μm at 7.77 eV, and at 7.88 eV all of them do, a spread of 0.11 eV. By axis, it is first reached at 7.88 eV across c and 7.77 eV along c.", "Up to 14 eV, the mean ε₂, smoothed by 0.1 eV, has peaks of 1.2 at 9.8 eV and 1.0 at 12.5 eV.", "The remaining notes are on the crystal's structure and ground state.", "The crystal lies 10 meV per atom above another structure of this formula, one built by analogy with a form of ZnSnF₆, in space group R-3."]}, "run_times": {"this_property": ["HSE06 single point with band energies (16 atoms, 32 k-points, bands at 2 k-points): 20 s on 16 vCPUs (AMD EPYC).", "r²SCAN single point with independent-particle optics (16 atoms, 108 k-points, 114 bands, k·p interpolation between the k-points): 47 s on 4 vCPUs (AMD EPYC).", "r²SCAN single point with independent-particle optics (16 atoms, 108 k-points, 1 k-point for the optics, 31 empty bands): 11 s on 4 vCPUs (AMD EPYC).", "Together these used 9.2 vCPU-minutes."]}}